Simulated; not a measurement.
{"formula": "Ca3ZnSn2", "space_group": "Pnma", "property": "electric field gradients and quadrupole couplings", "method": {"name": "r²SCAN", "program": "dft", "known_error": "In our tests on 74 crystals, none a known magnet or with a U, 83 quadrupole couplings lay typically 10% from the measured ones, but small ones can be far off, and in four salts with nearly degenerate d orbitals Fe's Mössbauer splittings were mostly 1.6 to 3 times too large."}, "notes": ["The gradients are for atoms at rest. Vzz is the tensor's principal value of largest size. A coupling is the size of eQVzz/h, for the isotope's tabulated quadrupole moment Q (Stone, IAEA, INDC(NDS)-0833, 2021). A site's number counts its element's sites in the structure's order.", "Spin–orbit coupling is left out, which can move the gradients at and beside Sn. In our tests it moved some heavy elements' by next to nothing, and Bi's in Bi₂Se₃ by over half.", "The gradients are those of the magnetic state, whose order, uneven filling of the orbitals or slight distortion can give a site a gradient or an asymmetry that the structure's symmetry forbids. Where it makes a site's atoms differ, the largest is given. An NQR line leaves out the hyperfine field of that order, which would split it."], "caution": "Some of these results are doubtful; see the notes after them.", "structure": {"cell": {"a": 12.458, "b": 4.508, "c": 12.421}, "sites": [["Ca", "4c", 0.0549, 0.25, 0.1205], ["Ca", "4c", 0.2115, 0.25, 0.8016], ["Ca", "4c", 0.3758, 0.25, 0.0581], ["Zn", "4c", 0.129, 0.25, 0.3693], ["Sn", "4c", 0.3071, 0.25, 0.4931], ["Sn", "4c", 0.4774, 0.25, 0.8138]], "relaxed_in": "r²SCAN", "starting_structure": "a calculated one from the Alexandria database"}, "values": {"sites": {"Ca1": {"Vzz_1e21_V_per_m2": -0.75, "asymmetry": 0.87, "isotope": "43Ca", "quadrupole_coupling_size_MHz": 0.737, "highest_NQR_line_MHz": 0.145}, "Ca2": {"Vzz_1e21_V_per_m2": -1.77, "asymmetry": 0.5, "isotope": "43Ca", "quadrupole_coupling_size_MHz": 1.75, "highest_NQR_line_MHz": 0.365}, "Ca3": {"Vzz_1e21_V_per_m2": 1.92, "asymmetry": 0.41, "isotope": "43Ca", "quadrupole_coupling_size_MHz": 1.89, "highest_NQR_line_MHz": 0.399}, "Zn": {"Vzz_1e21_V_per_m2": 7.72, "asymmetry": 0.01, "Vzz_axis": "at 86° to its shortest bond (to Sn)", "isotope": "67Zn", "quadrupole_coupling_size_MHz": 22.8, "highest_NQR_line_MHz": 6.84}, "Sn1": {"Vzz_1e21_V_per_m2": 6.11, "asymmetry": 0.31}, "Sn2": {"Vzz_1e21_V_per_m2": 7.08, "asymmetry": 0.36}}}, "ground_state": {"method": "r²SCAN", "program": "dft", "energy_above_hull_meV_per_atom": 33, "magnetic_order": "ferromagnetic", "kind_of_order_is_decided_in_this_method": false}, "notes_on_the_results": {"notes": ["Among the atoms of Zn, Vzz lies along 2 different directions.", "At Ca1, Ca2, Ca3, Sn1 and Sn2, a coarser mesh of k-points may change the gradient by up to a quarter, or by 0.04 × 10²¹ V/m² where it is small.", "Where the asymmetry is near 1, Vzz's sign and axis say little.", "The remaining notes are on the crystal's structure and ground state.", "The magnetic order is undecided, since a rougher run with opposed spins, which are slight within the atomic spheres, ended near or below parallel spins and wasn't followed up. DFT often gives a metal weak moments that the real one lacks, so this one's may not be real."]}, "run_times": {"this_property": ["r²SCAN single point with electric field gradients, 2 runs (24 atoms, spin-polarised): 1.9 min (264 k-points) and 2.5 min (126 k-points) on 16 vCPUs."]}}